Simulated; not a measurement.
{"formula": "Rh3Si4", "space_group": "Pnma", "property": "plasma frequency and Fermi velocity", "method": {"name": "r²SCAN", "program": "The DFT code and BoltzTraP2 26.3.1", "known_error": "In our tests on 28 metals, its plasma frequencies missed the measured ones by 13% in the median and were mostly too high, most of all in the magnets Fe and FeSn, at 1.7 and 2.6 times the measured."}, "notes": ["BoltzTraP2 interpolated the bands from 110 irreducible k-points. The sums over the Fermi surface are at 300 K, without spin–orbit coupling. The plasma frequency is Drude's, unscreened. All electrons are taken to have one mean free path λ, which isn't calculated. Correlations that make electrons heavier are left out."], "structure": {"cell": {"a": 18.81, "b": 3.622, "c": 5.828}, "sites": [["Rh", "4c", 0.0322, 0.25, 0.1884], ["Rh", "4c", 0.1763, 0.25, 0.0051], ["Rh", "4c", 0.3256, 0.25, 0.1147], ["Si", "4c", 0.1431, 0.25, 0.3881], ["Si", "4c", 0.2683, 0.25, 0.7231], ["Si", "4c", 0.4098, 0.25, 0.4296], ["Si", "4c", 0.4507, 0.25, 0.9806]], "relaxed_in": "r²SCAN", "starting_structure": "a calculated one from the Materials Project"}, "values": {"plasma_frequency_eV": 3.24, "rms_fermi_velocity_1e5_m_per_s": 6.98, "resistivity_times_mean_free_path_1e-16_ohm_m2": 33.2, "lowest_plasma_frequency_eV": 1.87, "highest_plasma_frequency_eV": 4.41, "resistivity_times_mean_free_path_along_best_axis_1e-16_ohm_m2": 17.8, "resistivity_times_mean_free_path_along_worst_axis_1e-16_ohm_m2": 106}, "ground_state": {"method": "r²SCAN", "program": "dft", "energy_above_hull_meV_per_atom": 0, "magnetic_order": "none"}, "notes_on_the_results": {"notes": ["The plasma frequency is 4.41 eV along b, 2.93 along c and 1.87 along a, with a root mean square of 3.24.", "The resistivity times λ is 17.8 × 10⁻¹⁶ Ω m² along b, 40.3 along c and 106 along a, with a harmonic mean of 33.2."]}, "run_times": {"this_property": ["r²SCAN single point with band energies, 3 runs (28 atoms, 140 k-points): from 20 s (bands at 48 k-points) to 64 s (bands at 320 k-points) on 16 vCPUs (AMD EPYC), summing to 1.9 min.", "BoltzTraP2, band interpolation and Boltzmann transport, 2 runs (28 atoms, 7 bands): 3 s (48 irreducible k-points) and 4 s (110 irreducible k-points) on 4 vCPUs (Intel Xeon).", "Together these used 30 vCPU-minutes."]}}